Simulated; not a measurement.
{"defect": "a dangling bond on C, backed by three Si", "passivant": "H", "place": "0.9 Å into the 4H-SiC from interface 1, 4H-SiC(11-20) under SiO₂", "stack": "SiO₂ on 4H-SiC(11-20)", "series": ["one dangling bond's passivants (at H161, a dangling bond on C, backed by three Si) in a stack of SiO₂ on 4H-SiC(11-20), by the passivant", "H on the dangling bonds in a stack of SiO₂ on 4H-SiC(11-20)"], "model": "The clean cell has 247 atoms and is 10.7 × 10.1 Å in the plane. It repeats 15 Å of 4H-SiC and 11 Å of amorphous SiO₂, with no vacuum. In the plane the 4H-SiC has r²SCAN's lattice constant (a = 3.078 Å). The film is one small, fully bonded network of about 2.2 g/cm³, which stands in for the glass. Interface 1 has seven Si–O, four C–Si and three C–O bonds to the film. Interface 2 has seven Si–O, five C–Si and two C–O bonds to the film. The cell is one of 48 networks that were annealed by switching bonds under a model of springs, with four H atoms on chosen sorts of site. The learned potential PET-MAD relaxed the lowest, and r²SCAN chose among eight for a low energy, a clean gap, a small field in the channel and a usual density. The cell was aged until 47 anneals and pushes with PET-MAD proposed nothing that r²SCAN put 0.01 eV lower. r²SCAN then relaxed its atoms and its period. A real interface has many local structures, and this is only one.", "method": "Plane-wave PAW DFT in our DFT code, with waves that fade out about a cutoff of 510 eV and end at 561, the one k-point (¼, ¼, ¼) and 0.01 eV of Gaussian smearing. The meta-GGA r²SCAN and the screened hybrid HSE06 each relaxed all the atoms, at a fixed lattice. The learned potential PET-MAD, which knows no charge, relaxed 12 starts of the bare defect and 13 with the passivant, and proposed their forms. Rough neutral single points, and then the relaxed states' orbitals, suggested which charges could be stable with the Fermi level between about -1.6 and 4.7 eV on HSE06's scale below. No charge past ±4 was tried, nor past ±2 in a cell that differs from the clean one only by an O atom or an added H. r²SCAN relaxed the likeliest forms, and any that were built by rule, with the charge +1, 0 or −1 when bare and +2 or 0 with the passivant. In each charge that the passivated one held, it also relaxed any new form among the lowest two that another learned potential found from those forms and 32 or more distortions. HSE06 relaxed the lowest of them, and further starts. Each charge's lowest state was then solved again with a free spin and a search for lower electronic states. A charge counts only if it stays at the defect, and its periodic images are removed by this study's own solution of Komsa and Pasquarello's model for layered dielectrics. The single points are only of the charges that HSE06 holds. So small a cell can't show a shallow level. A layer's band edges are calculated apart, in the same functional on a k-mesh, and lined up by the potential at its inner atoms. They are the bulk material's, and lack a thin layer's confinement, though a monolayer's are those of the lone sheet. A crystal's have r²SCAN's shift from spin–orbit coupling, which nothing else has, and a glass's lie in the tails of its bands. No energy has vibrations or temperature.", "known_errors": "Against 10 measured activation energies of H₂'s reaction with dangling bonds and of the H's loss, with zero-point terms, HSE06 was 0.35 eV off on average (16% of their size). That missed our marks, but beat predicting no change between like cases. The others' mean misses were: HISS 0.36 eV (17%), r²SCAN 0.39 eV (18%). At the Si and Ge of a channel, its barriers counted from H₂ in the gas were on average 0.33 eV too low (21%), and its energies to free an H atom 0.48 eV too high (18%). Some of the measured barriers count from H₂ dissolved in the oxide, which could move that first error by 0.1 eV (6%) either way. Those are all in Si, SiGe, SiC or SiO₂, and no other material's, passivant's or step's energy was checked. r²SCAN's anharmonic X–H stretches were on average 2.6% from 12 measured ones, some of them on free surfaces. That failed our check, as it did no better between like cases than predicting no change. Against 10 measured levels of dangling bonds at Si and SiC under SiO₂, HSE06 was 0.58 eV off on average (28% of the gap). That failed our check, as it did no better between like cases than predicting no change. On Si its +1/0 levels were on average 0.31 eV too low (28%), and its 0/−1 levels 0.13 eV too high (12%). On SiC those of a C adatom over a second-layer C, which may not be the measured centre, were 2.01 eV too high (62%). On the hollow site, which was tried afterwards, its +1/0 level was 0.43 eV too low (13%), and its 0/−1 level 0.92 eV too high (28%). Against 46 measured levels of main-group defects in bulk crystals, placed in the middle of such stacks' channels, HSE06 gave a value for 43, and was 0.13 eV off on average (7% of the gap). That missed our marks, but beat predicting no change between like cases. Against 24 measured levels of transition metals placed likewise, HSE06 was 0.18 eV off on average (13% of the gap). That passed our check. Against 9 measured levels in insulators, which are less surely assigned, HSE06 gave a value for 7, and was 0.54 eV off on average (8% of the insulator's calculated gap), mostly too low. That missed our marks, but beat predicting no change between like cases. Against 36 measured valence offsets at insulators, HSE06 was 0.73 eV off on average (36% of their size), mostly too low. That missed our marks, but beat predicting no change between like cases. HSE06's isotropic hyperfine couplings were a median of 22% from 9 measured ones. That missed our marks, but beat predicting no change between like cases. A 4×4 k-mesh moved r²SCAN's formation energies of seven defects by up to 0.03 eV (about 1%) in a stack on Si that is 12 Å wide, and a Si vacancy's by 0.18 eV (about 5%) in one of 11 Å. The search for forms had one round unless the method says two, and it can miss a lower one, above all in a glass. After one round, a harder search put some charge over 0.1 eV lower in r²SCAN in 18 of 70 random defects, by 0.55 eV on average (19% of those formation energies) and up to 1.3. After two, a third round did so in 8 of 50 others, by 0.47 eV on average (23% of those formation energies) and up to 1.0. A state with fewer than two unpaired electrons had our DFT code's light search for lower electronic states, and its standard one lowered none of 180 such states. In 139 defects, VASP's r²SCAN levels on the same structures differed by 0.02 eV on average (0.8% of the first layer's HSE06 gap). In 73 cases drawn at random, a wider search from another seed found a passivated form over 0.1 eV lower in r²SCAN for 21, by up to 3.44 eV (74% of its binding energy). In 69 cases, VASP's r²SCAN binding energy on the same structures differed by 0.03 eV on average (0.5%).", "notes": ["The passivated site is the clean stack's own, which was built round this H.", "In each charge the search preferred forms in which the passivant stays as a cap on that atom. One with other bonds can be lower.", "The lone interstitial: In HSE06's charge +1 it brings the new bonds Si85–H248 and C104–H248. In HSE06's charge −1 it brings the new bonds Si89–H248, Si101–H248, Si103–H248 and Si121–H248.", "Bare: At a level outside the gap of 4H-SiC, one of the two charges would in time give its carrier to those bands. It stays at the defect here, since this thin cell's gap is wider or its own atoms hold it.", "With the passivant: Other charges were tried only in r²SCAN, which gave none that HSE06 took up. This cell can't show a shallow level.", "The interstitial H that some binding energies count from isn't at the named place in every charge. In HSE06 its charge −1 lies 5.3 Å into the 4H-SiC."], "conventions": "Edges, levels and orbitals count from each functional's own valence edge of 4H-SiC, where that layer comes nearest to the bare defect, though a lone interstitial inside that layer counts from the edge at its own place. A built-in field makes that edge vary with depth, which moves any energy that changes the charge. A binding energy is what it takes to remove the passivant, and a reaction energy is negative where passivation gives energy off. An energy at an edge or at mid-gap has the Fermi level there in 4H-SiC, and each defect in its lowest held charge. Atoms keep their numbers in the clean stack, added ones follow those, and z runs across the layers. Each near atom is at its periodic image nearest the defect, so a bond may cross the cell's edge. An IAO charge is an atom's charge in our DFT code's intrinsic atomic orbitals.", "band_edges_eV": {"HSE06": {"4H-SiC": {"valence": 0.0, "conduction": 3.13}, "amorphous SiO₂": {"valence": -2.4, "conduction": 5.07}}, "HISS": {"4H-SiC": {"valence": 0.0, "conduction": 3.67}, "amorphous SiO₂": {"valence": -2.73, "conduction": 5.81}}, "TASK": {"4H-SiC": {"valence": 0.0, "conduction": 2.96}, "amorphous SiO₂": {"valence": -2.23, "conduction": 6.27}}, "r²SCAN": {"4H-SiC": {"valence": 0.0, "conduction": 2.6}, "amorphous SiO₂": {"valence": -2.0, "conduction": 4.36}}, "G₀W₀ from HSE06, in the bulk crystal, on HSE06's scale, with no like correction to the defect's levels": {"known_error": "G₀W₀'s edges aren't shown to be better than the hybrids'. It has no vertex terms or vibrations, its gap of Si is 1.41 eV, or 26% over the 1.12 measured at room temperature, and a start from r²SCAN made seven crystals' gaps 6 to 15% narrower.", "4H-SiC": {"valence": -0.68, "conduction": 3.01}}}, "binding_energy_eV": {"against a free H atom": {"with both in charge 0": {"HSE06": 4.47, "HISS": 4.49, "r²SCAN": 4.41}, "at the valence edge": {"HSE06": 4.47, "HISS": 4.49, "r²SCAN": 4.41}, "at mid-gap": {"HSE06": 4.47, "HISS": 4.49, "r²SCAN": 4.41}, "at the conduction edge": {"HSE06": 3.21, "HISS": 3.15, "r²SCAN": 3.3}}, "against interstitial H, as found at one place 6.8 Å into the 4H-SiC": {"at the valence edge, where HSE06 gives that the charge +1": {"HSE06": 2.79, "r²SCAN": 3.11}, "at mid-gap, where HSE06 gives that the charge +1": {"HSE06": 4.36, "r²SCAN": 4.41}, "at the conduction edge, where HSE06 gives that the charge −1": {"HSE06": 2.05, "r²SCAN": 2.19}}}, "reaction_energy_at_mid-gap_eV": {"exchanging atoms with H₂ molecules": {"HSE06": -2.2, "HISS": -2.23, "r²SCAN": -2.08}}, "effect on the gap of 4H-SiC": {"bare, it has a deep level in the gap; with the passivant, it is neutral across the gap": ["HSE06", "HISS", "r²SCAN"]}, "lowest_held_charges_as_the_Fermi_level_rises_through_that_gap": {"bare": {"HSE06": ["0", "−1"], "HISS": ["0", "−1"], "TASK": ["0", "−1"], "r²SCAN": ["0", "−1"]}, "passivated": {"HSE06": ["0"], "HISS": ["0"], "r²SCAN": ["0"]}}, "charge_transition_levels_eV": {"bare": {"+1/0": {"HSE06": -0.14, "HISS": -0.09, "TASK": -0.39}, "0/−1": {"HSE06": 1.88, "HISS": 2.33, "TASK": 1.46, "r²SCAN": 1.49}}, "passivated": "No deep level was found."}, "agreement_of_the_functionals": {"spread_of_the_binding_energy_at_mid-gap": "0.08 eV, or 2% of HSE06's binding energy", "all_give_the_reaction_with_the_elements_one_sign": true, "all_give_one_effect_on_the_gap": true}, "bare_at_mid-gap_in_HSE06": [{"charge": "0", "net_spin_moment_mu_B": 1, "atoms": [{"atom": "C160", "bonds_angstrom": {"Si147": 1.814, "Si143": 1.829, "Si159": 1.834}, "bond_angles_degrees": [113.6, 114.1, 118.0], "iao_charge": -0.86, "iao_charge_in_the_clean_stack": -1.04}], "largest_move_of_a_host_atom_angstrom": {"within 5 Å": 0.16, "beyond": 0.01}, "hirshfeld_spins": {"C160": 0.6}, "hyperfine_couplings_MHz": [{"atom": "C160", "isotope": "C-13", "isotropic": 101.0, "principal_values": [36.0, 36.3, 230.8]}, {"atom": "Si159", "isotope": "Si-29", "isotropic": 37.7, "principal_values": [34.0, 38.4, 40.6]}, {"atom": "Si143", "isotope": "Si-29", "isotropic": 35.1, "principal_values": [34.1, 34.3, 36.8]}, {"atom": "Si147", "isotope": "Si-29", "isotropic": 31.7, "principal_values": [29.8, 31.6, 33.8]}], "localised_orbitals": [{"eV": 2.31, "spin": "down", "filling": 0.0, "share_on_the_near_atoms": 0.88, "largest_shares": {"C160": 0.55}}], "included_correction_for_periodic_images_eV": 0.0}], "passivated_in_HSE06": [{"charge": "0", "net_spin_moment_mu_B": 0, "atoms": [{"atom": "C160", "bonds_angstrom": {"H161": 1.096, "Si147": 1.832, "Si159": 1.857, "Si143": 1.858}, "bond_angles_degrees": [106.0, 108.3, 109.0, 110.0, 110.0, 113.2], "iao_charge": -1.04, "iao_charge_in_the_clean_stack": -1.04}, {"atom": "H161", "bonds_angstrom": {"C160": 1.096}, "iao_charge": 0.22, "iao_charge_in_the_clean_stack": 0.22}], "distances_across_the_defect_angstrom": {"C160–H161": 1.1}, "largest_move_of_a_host_atom_angstrom": {"within 5 Å": 0.0, "beyond": 0.0}, "included_correction_for_periodic_images_eV": 0.0, "near_atoms_angstrom": {"H161": [-0.25, 0.19, 0.45], "C160": [0.25, -0.19, -0.45], "Si147": [1.96, 0.47, -0.41], "Si143": [-0.66, 0.48, -1.93], "Si159": [0.28, -2.04, -0.39], "O198": [2.48, -0.28, 0.94], "O243": [-2.54, -0.28, 0.91], "O197": [-0.28, 2.68, 1.05], "C152": [-1.48, -2.58, -0.41], "C148": [1.98, 2.37, -0.32], "Si157": [0.24, 3.06, -0.48], "C142": [-2.44, -0.12, -1.93], "O230": [0.96, -2.82, 0.93], "C144": [-0.66, 2.38, -1.92], "Si168": [-2.45, -1.92, 1.05], "Si155": [-3.3, 0.48, -0.34], "C128": [0.27, -0.13, -3.46], "C140": [1.22, -2.63, -1.91], "C134": [2.92, -0.13, -1.91]}}], "hydrogen's_vibrations_in_r²SCAN": {"charge": "0", "stretches_with_only_that_bond's_atoms_moving_per_cm": [{"bond": "C160–H161", "length_angstrom": 1.097, "with_H": {"harmonic": 3036, "anharmonic_fundamental": 2919}, "with_D": {"harmonic": 2229, "anharmonic_fundamental": 2165}}], "harmonic_modes_of_its_H_with_all_other_atoms_held_per_cm": [919, 959, 2928], "their_zero_point_energy_eV": {"H": 0.298, "D": 0.211}}, "charges_tried_and_not_held_with_the_passivant": {"r²SCAN": {"+2": "a hole lay in the stack's own filled states, wholly or in part"}}, "run_times": ["r²SCAN relaxation in our DFT code, 30 runs (246 to 248 atoms): 28 to 243 s each on 16 vCPUs (AMD EPYC, Intel Xeon).", "search of the defect's forms with the learned potential PET-MAD, 4 runs (246 to 248 atoms): 168 to 766 s each on 16 vCPUs (AMD EPYC).", "r²SCAN single point with a search for lower states in our DFT code, 9 runs (246 to 248 atoms): 70 to 245 s each on 16 vCPUs (AMD EPYC).", "r²SCAN rough single points on the proposed forms in our DFT code, 10 runs (246 to 248 atoms): 19 to 87 s each on 16 vCPUs (AMD EPYC).", "HSE06 relaxation in our DFT code (247 atoms): 183 s on 16 vCPUs (AMD EPYC).", "HSE06 single point with a search for lower states in our DFT code, 6 runs (246 to 248 atoms): 24 to 30 s each on one H200.", "HSE06 relaxation in our DFT code, 8 runs (246 to 248 atoms): 12 to 24 s each on one H200.", "HISS single point with a search for lower states in our DFT code, 5 runs (246 to 247 atoms): 45 to 53 s each on one H200.", "TASK single point with a search for lower states in our DFT code, 4 runs (246 to 247 atoms): 69 to 186 s each on 16 vCPUs (AMD EPYC).", "relaxations with a learned potential, and not DFT, 7 runs (247 to 248 atoms): 4 to 15 s each on one shared H100.", "r²SCAN displacements of hydrogen in our DFT code (247 atoms): 174 s on 16 vCPUs (AMD EPYC).", "HSE06 relaxation in our DFT code, 3 runs (248 atoms): 14 to 21 s each on one H100.", "HSE06 single point with a search for lower states in our DFT code, 2 runs (248 atoms): 27 to 30 s each on one H100."]}